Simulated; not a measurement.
{"series": "Core levels after a step on α-cristobalite SiO₂(101) with 4.9 single silanols per nm²: first Zr(NMe₂)₄ binds at O–H and loses NMe₂ as HNMe₂; and in this step the radical R takes a hydrogen from the grafted group's NMe₂", "what_changes": "the radical R", "about": "These values are gathered from the members' own records, and the series may have further members that aren't given here. A pair of members is compared in the methods that have both. The methods disagree on it if two put it in opposite orders, each by more than any stated margin, and it's otherwise too close to tell if one is within that margin. Signs are counted likewise. A percentage is null where the mean size is within the margin. Agreement between methods doesn't show that they're right.", "quantities": [{"quantity": "Zr 3d5/2 binding energy from the clean face's vacuum level, in eV", "methods_and_checks": ["Plane-wave PAW DFT in VASP 6.6.1, as the difference of total energies with and without a core hole, corrected on a surface for the hole's periodic images. Each functional takes the same structure, which r²SCAN+rVV10 in our DFT code relaxed, mostly from a learned potential's proposal. Each element's binding energies are tied to one measured line, so the functionals' agreement on their size shows little, and it's their changes between members that test them. The runs have a frozen core, and on our test molecules r²SCAN's 2p shifts of Al, Si, P and S were on average 6 to 7% larger than all-electron PySCF's, by up to 0.6 eV, and some metals' were off by as large a share or more. A small shift whose initial- and final-state parts nearly cancel can be off by a larger one. A member with unlike atoms of an element gives the sort that its note names. Unless the quantity names an element, that atom can be of another element from one member to the next, as the one that binds comes first. Outside metals each face has its own zero, its vacuum level, so a change of binding energy between faces includes that of their potentials, and spectra wouldn't show it as it stands. Members can differ in their site and coverage, and their own records have the known errors."], "members": [{"member": "H", "note": "3d5/2 of Zr in C6H17N3Zr, bonded to 3 N, and to 2 O of the surface; its sort is unchecked against measurements", "r²SCAN": 185.69, "HSE06": 185.54, "PBEsol": 185.47}, {"member": "O", "note": "3d5/2 of Zr in C6H17N3Zr, bonded to 3 N and C, and to 2 O of the surface; its own record has a doubt; its sort is unchecked against measurements", "r²SCAN": 185.99, "HSE06": 185.96, "PBEsol": 185.65}], "agreement": {"margin": 0.1, "all methods": {"on_each_member's_sign": {"agree": 2, "disagree": 0}, "on_each_pair's_order": {"agree": 1, "disagree": 0}}, "HSE06 against r²SCAN": {"on_each_member's_sign": {"agree": 2, "disagree": 0}, "on_each_pair's_order": {"agree": 1, "disagree": 0}, "mean_difference": -0.09, "mean_absolute_difference_as_percent_of_the_mean_size": 0.0, "mean_absolute_difference_in_changes_between_members_as_percent_of_their_mean_size": 40.0}, "PBEsol against r²SCAN": {"on_each_member's_sign": {"agree": 2, "disagree": 0}, "on_each_pair's_order": {"agree": 1, "disagree": 0}, "mean_difference": -0.28, "mean_absolute_difference_as_percent_of_the_mean_size": 0.2, "mean_absolute_difference_in_changes_between_members_as_percent_of_their_mean_size": 40.0}}}, {"quantity": "N 1s binding energy from the clean face's vacuum level, in eV", "methods_and_checks": ["Plane-wave PAW DFT in VASP 6.6.1, as the difference of total energies with and without a core hole, corrected on a surface for the hole's periodic images. Each functional takes the same structure, which r²SCAN+rVV10 in our DFT code relaxed, mostly from a learned potential's proposal. Each element's binding energies are tied to one measured line, so the functionals' agreement on their size shows little, and it's their changes between members that test them. The runs have a frozen core, and on our test molecules r²SCAN's 2p shifts of Al, Si, P and S were on average 6 to 7% larger than all-electron PySCF's, by up to 0.6 eV, and some metals' were off by as large a share or more. A small shift whose initial- and final-state parts nearly cancel can be off by a larger one. A member with unlike atoms of an element gives the sort that its note names. Unless the quantity names an element, that atom can be of another element from one member to the next, as the one that binds comes first. Outside metals each face has its own zero, its vacuum level, so a change of binding energy between faces includes that of their potentials, and spectra wouldn't show it as it stands. Members can differ in their site and coverage, and their own records have the known errors."], "members": [{"member": "H", "note": "1s of N in C6H17N3Zr, bonded to 2 C and Zr; the mean of 2 at 403.10 and 1 at 403.42 in r²SCAN; its sort is unchecked against measurements", "r²SCAN": 403.2, "HSE06": 403.24, "PBEsol": 403.43}, {"member": "O", "note": "1s of N in C6H17N3Zr, bonded to 2 C and Zr; the mean of 2 at 402.70 and 1 at 403.62 in r²SCAN; its own record has a doubt; its sort is unchecked against measurements", "r²SCAN": 403.0, "HSE06": 403.07, "PBEsol": 403.18}], "agreement": {"margin": 0.1, "all methods": {"on_each_member's_sign": {"agree": 2, "disagree": 0}, "on_each_pair's_order": {"agree": 1, "disagree": 0}}, "HSE06 against r²SCAN": {"on_each_member's_sign": {"agree": 2, "disagree": 0}, "on_each_pair's_order": {"agree": 1, "disagree": 0}, "mean_difference": 0.055, "mean_absolute_difference_as_percent_of_the_mean_size": 0.0, "mean_absolute_difference_in_changes_between_members_as_percent_of_their_mean_size": 15.0}, "PBEsol against r²SCAN": {"on_each_member's_sign": {"agree": 2, "disagree": 0}, "on_each_pair's_order": {"agree": 1, "disagree": 0}, "mean_difference": 0.205, "mean_absolute_difference_as_percent_of_the_mean_size": 0.1, "mean_absolute_difference_in_changes_between_members_as_percent_of_their_mean_size": 25.0}}}, {"quantity": "C 1s binding energy from the clean face's vacuum level, in eV", "methods_and_checks": ["Plane-wave PAW DFT in VASP 6.6.1, as the difference of total energies with and without a core hole, corrected on a surface for the hole's periodic images. Each functional takes the same structure, which r²SCAN+rVV10 in our DFT code relaxed, mostly from a learned potential's proposal. Each element's binding energies are tied to one measured line, so the functionals' agreement on their size shows little, and it's their changes between members that test them. The runs have a frozen core, and on our test molecules r²SCAN's 2p shifts of Al, Si, P and S were on average 6 to 7% larger than all-electron PySCF's, by up to 0.6 eV, and some metals' were off by as large a share or more. A small shift whose initial- and final-state parts nearly cancel can be off by a larger one. A member with unlike atoms of an element gives the sort that its note names. Unless the quantity names an element, that atom can be of another element from one member to the next, as the one that binds comes first. Outside metals each face has its own zero, its vacuum level, so a change of binding energy between faces includes that of their potentials, and spectra wouldn't show it as it stands. Members can differ in their site and coverage, and their own records have the known errors."], "members": [{"member": "H", "note": "1s of C in C6H17N3Zr, bonded to 3 H and N; its sort is unchecked against measurements", "r²SCAN": 290.76, "HSE06": 290.78, "PBEsol": 290.76}, {"member": "O", "note": "1s of C in C6H17N3Zr, bonded to 3 H and N; its own record has a doubt; its sort is unchecked against measurements", "r²SCAN": 290.72, "HSE06": 290.73, "PBEsol": 290.67}], "agreement": {"margin": 0.1, "all methods": {"on_each_member's_sign": {"agree": 2, "disagree": 0}, "on_each_pair's_order": {"agree": 0, "disagree": 0, "too_close_to_tell": 1}}, "HSE06 against r²SCAN": {"on_each_member's_sign": {"agree": 2, "disagree": 0}, "on_each_pair's_order": {"agree": 0, "disagree": 0, "too_close_to_tell": 1}, "mean_difference": 0.015, "mean_absolute_difference_as_percent_of_the_mean_size": 0.0, "mean_absolute_difference_in_changes_between_members_as_percent_of_their_mean_size": null}, "PBEsol against r²SCAN": {"on_each_member's_sign": {"agree": 2, "disagree": 0}, "on_each_pair's_order": {"agree": 0, "disagree": 0, "too_close_to_tell": 1}, "mean_difference": -0.025, "mean_absolute_difference_as_percent_of_the_mean_size": 0.0, "mean_absolute_difference_in_changes_between_members_as_percent_of_their_mean_size": null}}}, {"quantity": "shift from the substrate's own line, of a surface atom that the species has changed, in eV", "methods_and_checks": ["Plane-wave PAW DFT in VASP 6.6.1, as the difference of total energies with and without a core hole, corrected on a surface for the hole's periodic images. Each functional takes the same structure, which r²SCAN+rVV10 in our DFT code relaxed, mostly from a learned potential's proposal. Each element's binding energies are tied to one measured line, so the functionals' agreement on their size shows little, and it's their changes between members that test them. The runs have a frozen core, and on our test molecules r²SCAN's 2p shifts of Al, Si, P and S were on average 6 to 7% larger than all-electron PySCF's, by up to 0.6 eV, and some metals' were off by as large a share or more. A small shift whose initial- and final-state parts nearly cancel can be off by a larger one. A member with unlike atoms of an element gives the sort that its note names. Unless the quantity names an element, that atom can be of another element from one member to the next, as the one that binds comes first. Outside metals each face has its own zero, its vacuum level, so a change of binding energy between faces includes that of their potentials, and spectra wouldn't show it as it stands. Members can differ in their site and coverage, and their own records have the known errors."], "members": [{"member": "H", "note": "1s of surface O bonded to Si, and to Zr of the species; its sort is unchecked against measurements", "r²SCAN": -1.82, "HSE06": -1.82, "PBEsol": -1.74}, {"member": "O", "note": "1s of surface O bonded to Si, and to Zr of the species; its own record has a doubt; its sort is unchecked against measurements", "r²SCAN": -1.81, "HSE06": -1.81, "PBEsol": -1.75}], "agreement": {"margin": 0.1, "all methods": {"on_each_member's_sign": {"agree": 2, "disagree": 0}, "on_each_pair's_order": {"agree": 0, "disagree": 0, "too_close_to_tell": 1}}, "HSE06 against r²SCAN": {"on_each_member's_sign": {"agree": 2, "disagree": 0}, "on_each_pair's_order": {"agree": 0, "disagree": 0, "too_close_to_tell": 1}, "mean_difference": 0.0, "mean_absolute_difference_as_percent_of_the_mean_size": 0.0, "mean_absolute_difference_in_changes_between_members_as_percent_of_their_mean_size": null}, "PBEsol against r²SCAN": {"on_each_member's_sign": {"agree": 2, "disagree": 0}, "on_each_pair's_order": {"agree": 0, "disagree": 0, "too_close_to_tell": 1}, "mean_difference": 0.07, "mean_absolute_difference_as_percent_of_the_mean_size": 3.9, "mean_absolute_difference_in_changes_between_members_as_percent_of_their_mean_size": null}}}]}